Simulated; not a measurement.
{"formula": "Pd3InAl", "space_group": "P2_1/m", "property": "plasma frequency and Fermi velocity", "method": {"name": "r²SCAN", "program": "The DFT code and BoltzTraP2 26.3.1", "known_error": "In our tests on 28 metals, its plasma frequencies missed the measured ones by 13% in the median and were mostly too high, most of all in the magnets Fe and FeSn, at 1.7 and 2.6 times the measured."}, "notes": ["BoltzTraP2 interpolated the bands from 972 irreducible k-points. The sums over the Fermi surface are at 300 K, without spin–orbit coupling. The plasma frequency is Drude's, unscreened. All electrons are taken to have one mean free path λ, which isn't calculated. Correlations that make electrons heavier are left out."], "values": {"plasma_frequency_eV": 5.28, "rms_fermi_velocity_1e5_m_per_s": 7.69, "resistivity_times_mean_free_path_1e-16_ohm_m2": 14.5, "lowest_plasma_frequency_eV": 4.52, "highest_plasma_frequency_eV": 6.2, "resistivity_times_mean_free_path_along_best_axis_1e-16_ohm_m2": 10.8, "resistivity_times_mean_free_path_along_worst_axis_1e-16_ohm_m2": 18.6}, "structure": {"cell": {"a": 4.257, "b": 5.542, "c": 7.013, "beta": 97.28}, "sites": [["Pd", "2e", 0.2323, 0.25, 0.4224], ["Pd", "4f", 0.3072, 0.5081, 0.8052], ["In", "2e", 0.7757, 0.25, 0.6507], ["Al", "2e", 0.1633, 0.25, 0.0699]], "relaxed_in": "r²SCAN", "starting_structure": "a calculated one from the Alexandria database"}, "ground_state": {"method": "r²SCAN", "program": "dft", "energy_above_hull_meV_per_atom": 102, "magnetic_order": "none"}, "notes_on_the_results": {"notes": ["The plasma frequency is 6.20 eV at 26° from the normal to the bc plane, 4.97 at 3° from [10−1] and 4.52 along b, with a root mean square of 5.28. On their own k-mesh, these sums have 0.30 states per eV and atom at the Fermi level.", "The resistivity times λ is 10.8 × 10⁻¹⁶ Ω m² at 28° from [101], 16.4 along [10−1] and 18.6 along b, with a harmonic mean of 14.5."]}, "run_times": {"this_property": ["r²SCAN single point with band energies, 5 runs (10 atoms, 280 k-points): from 10 s (bands at 136 k-points) to 25 s (bands at 972 k-points) on 16 vCPUs, summing to 85 s.", "BoltzTraP2, band interpolation and Boltzmann transport, 3 runs (10 atoms): from 11 s (5 bands, 136 irreducible k-points) to 13 s (6 bands, 972 irreducible k-points) on 4 vCPUs (AMD EPYC), summing to 36 s.", "Together these used 25 vCPU-minutes."]}}